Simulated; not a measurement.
{"formula": "Sr2Pd4In3Ga", "space_group": "P-4m2", "property": "Bader charges", "method": {"name": "r²SCAN, with Bader's analysis of the density", "program": "our DFT code", "known_error": "In our tests on over 100 crystals, our DFT code's and VASP's mean charges of an element differed by 0.01 e in the median, and by about 0.3 e at most, in perchlorates, where our DFT code's match a calculation with all the electrons."}, "notes": ["Sites are numbered by element in the order of the structure's list, and are given only where an element's atoms differ by 0.05 e or more.", "A Bader charge is not an oxidation state: in a salt it's usually smaller, and in an alloy it also counts how the atoms share the space.", "Our own script averages the atoms' charges, and gives any maximum of the density on a bond between two like atoms of a non-metal or metalloid to those atoms.", "Electrons between the atoms, as in an electride, count as an atom's unless the density has a maximum there."], "structure": {"cell": {"a": 4.726, "c": 10.173}, "sites": [["Sr", "2g", 0, 0.5, 0.2432], ["Pd", "1a", 0, 0, 0], ["Pd", "1b", 0.5, 0.5, 0], ["Pd", "2g", 0, 0.5, 0.6146], ["In", "1c", 0.5, 0.5, 0.5], ["In", "2g", 0, 0.5, 0.8756], ["Ga", "1d", 0, 0, 0.5]], "relaxed_in": "r²SCAN", "starting_structure": "a calculated one from the Alexandria database"}, "values": {"mean_charges_e": {"Sr": 1.43, "Pd": -0.94, "In": 0.25, "Ga": 0.12}, "charges_of_unlike_sites_e": {"Pd1": -0.84, "Pd2": -0.84, "Pd3": -1.04}, "mean_basin_volumes_Å3": {"Sr": 19.8, "Pd": 25.2, "In": 22.4, "Ga": 19.9}}, "ground_state": {"method": "r²SCAN", "program": "our DFT code", "energy_above_hull_meV_per_atom": 63, "magnetic_order": "none"}, "run_times": {"this_property": ["Our DFT code, r²SCAN single point with Bader charges (10 atoms, 384 k-points): 40 s on 4 vCPUs (AMD EPYC)."]}}